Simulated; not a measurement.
{"material": "amorphous SiO₂/largely crystalline HfO₂ with an oxide layer of 50% Dy and 50% Ga", "family": "dipole layers between amorphous silica and largely crystalline hafnia", "design": {"dopant": "Ga", "codopant": "Dy", "share": 50}, "added_cations_1e14_per_cm2": {"Dy": 3.63, "Ga": 3.63}, "method": "Learned potentials made this structure. NEP89 quenched the two films, and PET-MAD relaxed them, and then, with every mass set to 25 u, melted the middle of the stack at 5000 K, held it at 3200 K for 4.5 ps, cooled it to 1400 K in 9 ps and then to 100 K, and relaxed it. r²SCAN in our DFT code at 500 eV (PAW, Γ point, dipole correction) then relaxed it for up to 12 steps, towards 0.12 eV/Å. Atoms tagged 0 stayed where the potentials put them, and those tagged 2 moved as one body. The undoped stacks' and crystalline oxides' values were calculated beforehand in our DFT code, with the same PAW files. A threshold shift is the vacuum step of a blank, which is the same stack with a layer of HfO₂, less this stack's. The learned potential is poor for open 4f shells, so it melted Y in place of Dy, and only the DFT relaxation tells the two apart. There Dy is trivalent, with its 4f electrons held in the core, so their levels are left out of the gap.", "check_against_measurements": "This method missed its check: for six elements, differences between mean shifts were 0.32 V off, where 0.25 was allowed and predicting no change gives 0.44. That supports a large change's direction, and not its size. The other quantities are unchecked. Measured with Dy alone, in other stacks: about −0.25 V from a 1 nm cap, of which an unknown share reached the interface (Van Elshocht et al., Journal of Vacuum Science and Technology B 27, 209, 2009). No measured shift was compared for Ga.", "limits": "There is no silicon channel, gate metal or fixed charge, and the layer was put at the interface by hand. The potentials have no explicit long-range electrostatics. PET-MAD's energies favour large dipoles more than r²SCAN's do, so it probably exaggerates differences between layers. The slab's free faces can set its gap. The melt's height is fixed by an assumed volume for each oxide, which the added thickness mostly repeats.", "note": "This is one small glass. Its step scatters from glass to glass by 0.6 to 1.2 V, depending on the layer, so only the mean of many is a prediction. A state's shares are as our DFT code divides it among the atoms, and another division would give other shares.", "caution": "Some of these results are doubtful; see the notes after them.", "zero_of_the_shifts": "The blank only adds HfO₂ to HfO₂, which should shift nothing, yet its vacuum step lies 0.26 ± 0.05 V from that of the stack with no layer, for an unknown cause. So the zero of these shifts is unsure by about that much, and those from the blank were mostly more negative than the measured ones. This layer's mean shift is negative from the blank and positive from the stack with no layer, so the calculation doesn't show which way it moves a threshold.", "threshold_shift_of_all_cells_V": {"mean": -0.204, "standard_error": 0.069, "cells": 127, "mean_from_the_stack_with_no_layer": 0.061}, "r2SCAN": {"vacuum_step_hafnia_less_silica_eV": -0.943, "slab_gap_eV": 4.261, "highest_filled_state_shares": {"O": 0.95, "Si": 0.0, "Hf": 0.04, "Ga": 0.0, "Dy": 0.0}, "lowest_empty_state_shares": {"O": 0.4, "Si": 0.0, "Hf": 0.6, "Ga": 0.0, "Dy": 0.0}, "threshold_shift_V": -0.064, "largest_force_left_eV_per_angstrom": 0.059, "dopants": {"Dy": {"effective_coordination_number": 5.13, "oxygen_bond_angstrom": 2.246, "share_of_its_oxygens_on_Si": 0.42, "share_of_its_oxygens_on_Hf": 0.53}, "Ga": {"effective_coordination_number": 4.32, "oxygen_bond_angstrom": 1.878, "share_of_its_oxygens_on_Si": 0.18, "share_of_its_oxygens_on_Hf": 0.76}}, "Si_O_Si_bridges": 42, "oxygens_on_one_Si": 11, "O_O_bonds": 0}, "structure_from_the_learned_potentials": {"cell_angstrom": [10.5, 10.5, 29.0], "elements": "O Si O Si O O O O O O Si O Si O O O O Si O Si O O O Si O O Si O O O O Si Si Si O O Si O Si O O O O O O O Si Si Si O Si O Si Si O Si O O O O Si O Si Si O O O O O O Si O O Hf O O Hf Hf Hf Hf O Hf O O Hf O Hf Hf Hf Hf O Hf O O O Hf O O Hf Hf O O O O O O O O O O O Hf Hf O O O O O Hf O Hf Hf O Hf Hf O O O Hf O O O O O O O Hf O O O O O O O O O O O Ga Dy Ga O Dy O O Ga O Dy Ga Dy O O O O", "tags": "01110011101001001010010001100110000011100011000111010000011110111111101121121222211212222111122112211222212212121121222121121112222112111112121111111111111111111111", "positions_angstrom": [[3.092, 1.121, 7.675], [10.047, 8.757, 11.475], [5.362, 5.631, 9.927], [7.033, 8.356, 11.144], [2.183, 6.984, 5.884], [3.866, 6.94, 7.924], [3.02, 0.945, 11.696], [10.056, 8.199, 9.957], [3.161, 8.842, 11.766], [9.058, 6.115, 8.593], [4.267, 8.021, 12.645], [5.565, 9.463, 7.516], [1.804, 0.98, 8.64], [0.017, 5.739, 10.656], [3.583, 2.873, 5.861], [0.832, 9.074, 6.522], [7.562, 4.192, 10.386], [8.568, 6.41, 7.082], [1.851, 2.29, 9.534], [7.041, 9.083, 8.078], [3.903, 4.361, 8.158], [10.124, 7.533, 12.52], [1.005, 6.893, 8.195], [4.42, 4.039, 6.644], [9.868, 6.897, 6.193], [7.456, 6.804, 11.086], [8.082, 0.753, 11.755], [9.535, 0.22, 5.514], [8.294, 2.97, 8.143], [8.884, 0.302, 14.907], [5.772, 8.535, 12.119], [8.001, 0.454, 6.047], [0.483, 0.132, 6.249], [3.167, 1.306, 6.07], [6.786, 10.088, 5.309], [8.024, 4.979, 6.46], [2.992, 5.386, 11.793], [7.935, 5.0, 15.248], [9.372, 4.445, 14.748], [7.524, 7.674, 7.324], [7.779, 2.079, 5.868], [0.487, 0.898, 7.696], [6.862, 8.954, 9.667], [9.711, 5.035, 13.236], [7.997, 10.326, 7.576], [5.934, 3.531, 6.85], [3.774, 6.914, 6.28], [7.417, 2.763, 9.569], [2.278, 10.09, 11.206], [2.108, 10.152, 9.58], [7.532, 3.424, 6.792], [4.103, 6.458, 12.241], [3.947, 5.738, 9.031], [5.308, 9.598, 5.92], [4.627, 8.132, 5.568], [0.841, 7.464, 6.671], [4.285, 0.281, 5.502], [9.401, 1.192, 12.53], [5.851, 2.422, 9.503], [0.885, 1.368, 14.159], [9.814, 1.425, 14.094], [4.343, 5.45, 5.816], [10.346, 6.695, 9.358], [6.621, 5.354, 11.024], [8.139, 1.483, 10.329], [1.647, 5.74, 12.619], [0.721, 9.814, 11.735], [2.796, 5.634, 10.159], [9.11, 2.832, 14.543], [1.712, 0.873, 5.437], [0.087, 5.974, 12.275], [2.777, 6.414, 17.512], [3.782, 3.209, 21.684], [6.755, 8.599, 18.063], [0.151, 1.151, 16.882], [8.982, 8.456, 23.639], [1.449, 8.272, 18.051], [10.279, 3.204, 23.267], [2.368, 8.457, 22.166], [5.031, 3.205, 23.269], [6.503, 10.205, 21.877], [3.64, 10.409, 19.531], [5.972, 0.993, 16.895], [9.031, 6.704, 21.681], [1.256, 4.878, 17.371], [8.982, 1.458, 23.639], [10.279, 6.704, 23.267], [10.28, 10.204, 23.268], [7.616, 1.455, 22.163], [4.353, 7.341, 16.137], [2.911, 8.316, 19.908], [1.348, 1.666, 18.293], [7.964, 6.906, 17.941], [9.031, 10.204, 21.682], [3.733, 8.458, 23.642], [4.171, 2.629, 16.344], [8.308, 4.976, 19.938], [3.733, 4.961, 23.643], [2.367, 4.958, 22.167], [3.884, 6.489, 19.536], [3.422, 1.04, 17.566], [0.923, 4.955, 23.689], [3.733, 1.458, 23.642], [8.982, 4.956, 23.64], [1.254, 6.707, 21.878], [5.182, 3.468, 17.825], [9.033, 3.205, 21.681], [6.176, 8.454, 23.687], [10.33, 1.38, 19.706], [6.504, 3.204, 21.878], [4.212, 0.895, 14.96], [5.03, 10.204, 23.268], [9.188, 6.826, 19.508], [7.83, 8.496, 20.015], [6.175, 1.454, 23.69], [5.763, 8.886, 16.249], [1.253, 3.205, 21.88], [1.254, 10.207, 21.879], [7.617, 4.955, 22.164], [7.804, 1.321, 19.977], [2.366, 1.456, 22.167], [9.067, 3.064, 19.53], [0.352, 6.332, 18.434], [7.616, 8.455, 22.164], [9.283, 10.176, 19.639], [2.614, 4.989, 20.018], [1.69, 10.176, 18.735], [3.782, 10.206, 21.683], [5.03, 6.704, 23.267], [6.503, 6.704, 21.876], [3.782, 6.708, 21.683], [5.416, 5.7, 15.68], [5.065, 1.608, 19.722], [0.924, 8.455, 23.691], [5.222, 5.009, 19.773], [2.581, 1.674, 20.089], [3.99, 3.353, 19.556], [2.628, 3.367, 17.875], [7.724, 3.058, 18.069], [0.924, 1.454, 23.691], [3.377, 3.824, 12.0], [6.175, 4.954, 23.689], [5.346, 9.589, 18.974], [4.111, 8.064, 14.233], [0.176, 3.571, 18.464], [5.3, 7.01, 18.055], [2.863, 3.519, 15.241], [8.414, 9.404, 11.619], [6.478, 1.707, 18.537], [6.677, 5.076, 17.697], [4.361, 10.262, 16.494], [10.406, 8.514, 19.588], [2.739, 2.132, 13.615], [8.372, 9.942, 17.796], [0.197, 8.672, 16.633], [6.296, 4.736, 14.359], [6.288, 4.939, 12.541], [3.827, 2.567, 10.218], [9.724, 10.167, 16.448], [6.602, 1.101, 14.757], [3.165, 8.867, 16.891], [0.075, 4.779, 15.78], [5.753, 3.056, 14.896], [6.749, 0.798, 12.587]]}, "structure_after_r2SCAN": {"cell_angstrom": [10.5, 10.5, 29.0], "elements": "O Si O Si O O O O O O Si O Si O O O O Si O Si O O O Si O O Si O O O O Si Si Si O O Si O Si O O O O O O O Si Si Si O Si O Si Si O Si O O O O Si O Si Si O O O O O O Si O O Hf O O Hf Hf Hf Hf O Hf O O Hf O Hf Hf Hf Hf O Hf O O O Hf O O Hf Hf O O O O O O O O O O O Hf Hf O O O O O Hf O Hf Hf O Hf Hf O O O Hf O O O O O O O Hf O O O O O O O O O O O Ga Dy Ga O Dy O O Ga O Dy Ga Dy O O O O", "tags": "01110011101001001010010001100110000011100011000111010000011110111111101121121222211212222111122112211222212212121121222121121112222112111112121111111111111111111111", "positions_angstrom": [[3.092, 1.121, 7.675], [10.11, 8.847, 11.419], [5.388, 5.666, 9.89], [7.109, 8.409, 11.114], [2.183, 6.984, 5.884], [3.866, 6.94, 7.924], [3.128, 0.958, 11.59], [10.065, 8.253, 9.914], [3.196, 8.841, 11.62], [9.058, 6.115, 8.593], [4.313, 8.101, 12.548], [5.565, 9.463, 7.516], [1.804, 0.98, 8.64], [0.075, 5.799, 10.631], [3.583, 2.873, 5.861], [0.832, 9.074, 6.522], [7.556, 4.194, 10.358], [8.568, 6.41, 7.082], [1.836, 2.287, 9.53], [7.041, 9.083, 8.078], [3.903, 4.361, 8.158], [10.249, 7.64, 12.468], [1.005, 6.893, 8.195], [4.42, 4.039, 6.644], [9.868, 6.897, 6.193], [7.539, 6.867, 10.974], [8.118, 0.83, 11.7], [9.535, 0.22, 5.514], [8.294, 2.97, 8.143], [9.039, 0.55, 14.724], [5.834, 8.568, 12.065], [8.001, 0.454, 6.047], [0.483, 0.132, 6.249], [3.167, 1.306, 6.07], [6.786, 10.088, 5.309], [8.024, 4.979, 6.46], [3.066, 5.438, 11.784], [8.102, 5.317, 15.224], [9.498, 4.687, 14.703], [7.524, 7.674, 7.324], [7.779, 2.079, 5.868], [0.487, 0.898, 7.696], [6.892, 9.03, 9.662], [9.75, 5.175, 13.155], [7.997, 10.326, 7.576], [5.934, 3.531, 6.85], [3.774, 6.914, 6.28], [7.41, 2.768, 9.541], [2.332, 10.125, 11.134], [2.123, 10.134, 9.519], [7.532, 3.424, 6.792], [4.166, 6.516, 12.24], [3.947, 5.738, 9.031], [5.308, 9.598, 5.92], [4.627, 8.132, 5.568], [0.841, 7.464, 6.671], [4.285, 0.281, 5.502], [9.414, 1.466, 12.381], [5.853, 2.431, 9.426], [0.984, 1.608, 13.922], [9.919, 1.699, 13.915], [4.343, 5.45, 5.816], [10.342, 6.732, 9.342], [6.679, 5.423, 10.959], [8.114, 1.454, 10.23], [1.72, 5.788, 12.6], [0.765, 9.927, 11.671], [2.814, 5.683, 10.16], [9.222, 3.069, 14.497], [1.712, 0.873, 5.437], [0.178, 6.077, 12.231], [2.973, 6.895, 17.335], [3.951, 3.754, 21.456], [6.942, 9.114, 17.829], [0.322, 1.609, 16.662], [9.152, 9.001, 23.41], [1.646, 8.773, 17.876], [10.448, 3.749, 23.038], [2.537, 9.002, 21.937], [5.2, 3.75, 23.04], [6.672, 10.75, 21.648], [3.814, 10.927, 19.325], [6.184, 1.376, 16.778], [9.201, 7.249, 21.452], [1.428, 5.378, 17.223], [9.151, 2.003, 23.41], [10.448, 7.249, 23.038], [10.45, 10.749, 23.039], [7.785, 2.0, 21.934], [4.522, 7.751, 16.005], [3.072, 8.834, 19.707], [1.526, 2.17, 18.053], [8.156, 7.44, 17.7], [9.2, 10.749, 21.453], [3.902, 9.003, 23.413], [4.389, 3.068, 16.12], [8.451, 5.512, 19.675], [3.902, 5.506, 23.414], [2.536, 5.503, 21.938], [4.073, 7.011, 19.338], [3.608, 1.53, 17.367], [1.092, 5.5, 23.46], [3.902, 2.003, 23.413], [9.152, 5.502, 23.411], [1.423, 7.252, 21.649], [5.4, 3.878, 17.653], [9.202, 3.75, 21.452], [6.345, 8.999, 23.458], [10.498, 1.891, 19.461], [6.674, 3.749, 21.649], [4.439, 1.257, 14.823], [5.2, 10.749, 23.039], [9.35, 7.37, 19.28], [7.986, 9.03, 19.784], [6.344, 2.0, 23.461], [5.96, 9.309, 15.999], [1.423, 3.75, 21.651], [1.423, 10.752, 21.65], [7.786, 5.5, 21.935], [7.971, 1.853, 19.763], [2.535, 2.001, 21.938], [9.252, 3.587, 19.32], [0.524, 6.852, 18.248], [7.785, 9.0, 21.935], [9.449, 10.708, 19.421], [2.786, 5.514, 19.779], [1.865, 10.691, 18.523], [3.951, 10.751, 21.454], [5.199, 7.249, 23.038], [6.672, 7.25, 21.648], [3.952, 7.253, 21.454], [5.574, 6.077, 15.587], [5.233, 2.103, 19.556], [1.094, 9.0, 23.462], [5.394, 5.505, 19.549], [2.735, 2.217, 19.85], [4.149, 3.848, 19.335], [2.825, 3.886, 17.613], [7.942, 3.555, 17.85], [1.094, 1.999, 23.462], [3.479, 3.876, 11.908], [6.344, 5.499, 23.46], [5.481, 10.073, 18.721], [4.115, 8.302, 14.111], [0.391, 4.085, 18.317], [5.512, 7.513, 17.9], [3.079, 3.801, 14.927], [8.485, 9.482, 11.597], [6.636, 2.257, 18.348], [6.861, 5.564, 17.61], [4.589, 10.692, 16.388], [10.572, 9.056, 19.359], [2.911, 2.245, 13.487], [8.576, 10.426, 17.574], [0.458, 9.118, 16.4], [6.478, 5.08, 14.312], [6.388, 5.115, 12.498], [3.844, 2.596, 10.142], [9.948, 10.579, 16.266], [6.834, 1.419, 14.673], [3.387, 9.327, 16.756], [0.25, 5.09, 15.644], [6.006, 3.384, 14.799], [6.801, 0.857, 12.552]]}, "notes_on_the_results": {"known_limit": "Where our DFT code holds a lanthanide's 4f shell in the core, it uses pslibrary's PAW files with an added f projector. That projector was set by agreement with VASP, so a repeat in VASP isn't wholly independent. "}, "run_times": ["melt and quench of 2 cells with the learned potential PET-MAD, 64 runs (164 atoms): 2,379 to 7,115 s each on 4 vCPUs (AMD EPYC, Intel Xeon).", "r²SCAN relaxation in our DFT code, 128 runs (164 atoms): 133 to 1,207 s each on 16 vCPUs (AMD EPYC, Intel Xeon).", "HSE06 single point in our DFT code, 4 runs (164 atoms): 446 to 975 s each on 16 vCPUs (AMD EPYC, Intel Xeon)."]}